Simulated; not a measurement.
{"formula": "TiPtZn", "space_group": "P-62m", "property": "optical response and colour of a metal", "method": {"name": "r²SCAN", "program": "dft", "known_error": "In our tests on 21 metals, its reflectance near 633 nm missed the measured one by 4 percentage points in the median, but by 19 to 28 in copper, TiN and AuAl₂, and in an earlier test by 38 in VN."}, "notes": ["The spectrum is that of independent particles, without local fields or spin–orbit coupling. The free electrons' damping isn't calculated, but taken as 0.1 eV. The transitions between bands are smeared by 0.1 eV, and their lifetimes, which would smooth peaks and dips, are left out.", "A reflectance is a flat surface's at normal incidence, and the colour is that of its mirror reflection in daylight. They and ε are means over polarisations. The film is free-standing and has that mean ε, and the sunlight is AM1.5G. The sphere is far smaller than the wavelength, and a value for a range is a mean over photon energy.", "These are the figures of the magnetic order that is given, and can change much with that order. The plasma energy and colour can be far off if the moments are false.", "The lowest plasmon is taken as the first energy at which ε₁ rises through zero with an ε₂ under 2, or under 5 if that zero is sharp. The strongest peak of energy loss can lie far higher. Over 8 eV ε₁ often grazes zero, so the plasmon can be many eV wide, and another zero could have counted. Its energy hasn't been tested against measurement.", "The remaining notes are on the crystal's structure and ground state.", "r²SCAN can give a metal moments that are too large, or that the real one lacks, and can choose the wrong order."], "caution": "The crystal's structure or ground state is in some doubt; see the notes after the results.", "values": {"unscreened_plasma_energy_of_free_electrons_eV": 2.96, "least_unscreened_plasma_energy_over_polarisations_eV": 2.42, "polarisation_of_plasmon_and_onset": "along c", "lowest_plasmon_eV": 13.37, "interband_onset_eV": null, "reflectance_percent": {"450 nm": 53, "550 nm": 55, "633 nm": 58, "650 nm": 58}, "permittivity_at_633_nm": {"ε1": -0.22, "ε2": 27}, "interband_ε2": {"0.5 eV": 46, "0.75 eV": 34, "1 eV": 38, "1.25 eV": 29, "1.5 eV": 30, "2 eV": 26, "3 eV": 15, "5 eV": 12}, "plasmonic_quality_−ε1/ε2_at_633_nm": 0.01, "colour_CIELAB": {"L*": 79, "a*": 1, "b*": 2, "C*": 3}, "sunlight_absorbed_by_an_opaque_piece_percent": 43, "daylight_through_a_10_nm_film_percent": 20, "width_of_hyperbolic_range_eV": 0.0, "absorption_of_a_small_sphere_in_water_um2_per_um3": {"400 to 700 nm": 14, "700 to 1350 nm": 4.2}, "mean_interband_ε2_from_800_to_2500_nm": 34}, "structure": {"cell": {"a": 7.408, "c": 2.837}, "sites": [["Ti", "3f", 0.3711, 0, 0], ["Pt", "1a", 0, 0, 0], ["Pt", "2d", "1/3", "2/3", 0.5], ["Zn", "3g", 0.7037, 0, 0.5]], "relaxed_in": "r²SCAN", "starting_structure": "a calculated one from the Alexandria database"}, "ground_state": {"method": "r²SCAN", "program": "dft", "energy_above_hull_meV_per_atom": 34, "magnetic_order": "ferromagnetic", "kind_of_order_is_decided_in_this_method": false}, "notes_on_the_results": {"notes": ["The free electrons' plasma energy is 2.96 eV (2.4 across c and 3.8 along c). The plasmon is given for light polarised along c, where the crystal conducts best. That polarisation's ε₁ first rises through zero at 0.72 eV, but with an ε₂ of 48 that is too damped to count as a plasmon. The lowest zero that is sharp, or has little loss, is the plasmon at 13.37 eV.", "Up to 8 eV, the mean ε₂ of the transitions between bands has a local peak of 13 at 5.2 eV. For light polarised along c, the ε₂ of the transitions between bands is already over 1 at 0.3 eV, the lowest energy that is looked at, so no onset is given. A clear window, in which it stays under 1 just above the plasmon, is looked for only where the plasmon lies under 5 eV.", "At 633 nm, by axis, ε is −1.8 + 31i across c and 3.0 + 21i along c. Depending on the polarisation, it reflects 61% across c and 52% along c, a contrast of 10 points by the unrounded values.", "The absorption of a small sphere of it in water has no strong, clear peak between 0.5 and 5 eV, but rises to 40 μm² per μm³ by 5 eV. The sphere's plasmon needs ε₁ near −3.5 and a small ε₂.", "From 3.36 eV to 4.91 eV, ε₁ is negative for one polarisation and positive for another, and that is the widest of several such stretches. But to count as hyperbolic it has to be larger in size than ε₂ in both, and no such range is 0.05 eV wide. Within that stretch it comes nearest at 4.04 eV, where ε is 3.5 + 10i across c and −4.9 + 11i along c.", "The remaining notes are on the crystal's structure and ground state.", "The crystal lies 34 meV per atom above another structure of this formula, one built by analogy with a form of TiNiZn, in space group Cmcm.", "The magnetic order is undecided, since the lowest states are too close to rank with confidence."]}, "run_times": {"this_property": ["r²SCAN single point with independent-particle optics (9 atoms, 816 k-points, 138 bands, k·p interpolation between the k-points, spin-polarised): 4.3 min on 4 vCPUs (Intel Xeon)."]}}